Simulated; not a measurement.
{"material": "Cmcm YGe(001) on I4/m Nb₄N₅(100)", "family": "joints between two conductors", "design": {"substrate": "Nb4N5", "film": "YGe", "fit": 1}, "method": "One abrupt interface between two stoichiometric slabs in vacuum, at 0 K, with the film strained to the substrate. Indices are on the axes of each space group's standard setting. Each crystal was relaxed beforehand in r²SCAN+rVV10 in VASP. The learned potential PET-MAD ranked its faces and endings, and with D3 chose the arrangement, and but for magnetic metals and some other magnets set the film's thinning and inner displacements and each slab's far face, which DFT holds as they are. r²SCAN+rVV10 in our DFT code (PAW, 480 eV, dipole correction) relaxed up to 6 Å on each side of the interface, and the same atoms of each slab alone, for up to three pairs of endings. The values are those of the pair with the highest work of separation less the cost of its two cuts, which is the potential's less what the bare slabs gain in DFT.", "check_against_measurements": {"summary": "The works were compared with published values for 30 pairs. The 6 pairs of solid elements, whose values rest on estimated surface energies, were 0.27 J/m² off (root mean square), but the 24 of a metal on a carbide, nitride or boride, mostly measured as liquid drops and then raised by 28% (the median by which the solid metals' calculated surface energies exceed their liquids' measured surface tensions), were 1.3 J/m² too high on average, and their differences hardly beat predicting none (1.15 against 1.26 J/m²). The work functions of 41 faces, nearly all of elements, were 0.31 eV off, and 0.11 eV too low on average. Works between other compounds, and the distance, are unchecked. About a fifth of the library was added after this comparison: most of its magnets, ordered alloys and semimetals, every crystal of over 24 atoms, and those with Pr, Nd or a noble gas.", "properties": {"work of separation": {"bar": "missed, with an error in a change of 1.18 J/m², against a bar of 0.45 and 1.44 for predicting no change", "least_change_taken_as_resolved": "1.45 J/m²"}, "contact potential": {"bar": "missed, with an error in a change of 0.41 eV, against a bar of 0.30 and 0.82 for predicting no change", "least_change_taken_as_resolved": "0.45 eV"}}}, "warnings": ["Nothing tests how far the two crystals would react in time, or whether this interface could be grown. Other faces, endings or oxygen contents can give very different values."], "caution": "Some of these results are doubtful; see the notes after them.", "substrate": {"formula": "Nb4N5", "space_group": "I4/m", "lattice_lengths_A": [6.866, 6.866, 4.275], "face": "(100)", "cells_in_the_ending": 1, "outer_planes_before_relaxing": "N, NbN at 0.7 Å, NbN at 1.4 Å, NbN at 2.0 Å", "on_the_relaxed_bare_face": "each element's outermost atom lies at a depth of 0.0 Å for N and 0.7 Å for Nb", "bare_work_function_eV": 4.45}, "film": {"formula": "YGe", "space_group": "Cmcm", "lattice_lengths_A": [4.276, 10.685, 3.942], "face": "(001)", "cells_in_the_ending": 1, "outer_planes_before_relaxing": "YGe, YGe at 2.0 Å", "on_the_relaxed_bare_face": "each element's outermost atom lies at a depth of 0.0 Å for Ge and 0.1 Å for Y", "note": "The lattice lengths are the unstrained crystal's, and the bare levels the strained film's.", "bare_work_function_eV": 3.15}, "fit": "4 cells of YGe(001) on 3 of Nb₄N₅(100), with [100] along [001], in 88.1 Å² and 156 atoms; the film is strained by +0.0% and −3.6% in the plane and +1.1% along its normal", "values": {"work_of_separation_J_per_m2": 1.81, "shortest_distance_across_A": 1.98, "contact_potential_eV": -1.3}, "standard_errors": {}, "definitions": {"work_of_separation_J_per_m2": "The energy to part the interface into two relaxed slabs, with the film still strained.", "shortest_distance_across_A": "The shortest distance between an atom of the substrate and one of the film.", "contact_potential_eV": "The film's work function less the substrate's, on the bare faces that join."}, "search": ["the learned potential PET-MAD, with D3's dispersion, relaxed 48 placings of 3 pairs of endings, and has a work of separation of 1.95 J/m² for this one", "Nb₄N₅ ends, before relaxing and in one cell of its face, in N, NbN at 0.7 Å, NbN at 1.4 Å, NbN at 2.0 Å", "YGe ends, before relaxing and in one cell of its face, in YGe, YGe at 2.0 Å"], "other_endings": ["in the same DFT with Nb₄N₅ ending in NbN, NbN at 0.8 Å, NbN at 1.4 Å, NbN at 2.1 Å, which ranks 0.08 J/m² behind: contact potential +0.01 eV and work of separation 1.69 J/m², with a bare work function of 3.14 eV for Nb₄N₅ and Y–N nearest across (its joined cell's furthest atom, of Y, moved 1.01 Å)", "in the same DFT with Nb₄N₅ ending in NbN, NbN at 0.8 Å, N at 1.5 Å, NbN at 2.2 Å, which ranks 0.36 J/m² behind: contact potential +0.09 eV and work of separation 1.59 J/m², with a bare work function of 3.07 eV for Nb₄N₅ and Ge–N nearest across (its joined cell's furthest atom, of Y, moved 1.05 Å)"], "bonding": "shortest distance across 1.98 Å (Ge–N, the film's atom first); contacts within 1.17 times their covalent radii and 0.7 Å of both atoms' shortest: Ge–N 2.3 per nm² at 1.98–2.04 Å, Y–N 10.2 per nm² at 2.27–2.79 Å, Y–Nb 1.1 per nm² at 2.96 Å, Ge–Nb 2.3 per nm² at 3.07–3.21 Å", "structure": {"cell_A": [[4.275, 0.0, 0.0], [0.0, 20.597, 0.0], [0.0, 0.0, 38.4]], "symbols": "N Nb N Nb Nb N Nb N N N Nb N Nb Nb N Nb N N N Nb N Nb Nb N Nb N N N Nb N Nb Nb N Nb N N N Nb N Nb Nb N Nb N N N Nb N Nb Nb N Nb N N N Nb N Nb Nb N Nb N N N Nb N Nb Nb N Nb N N N Nb N Nb Nb N Nb N N N Nb N Nb Nb N Nb N N N Nb N Nb Nb N Nb N N N Nb N Nb Nb N Nb N N Y Ge Y Ge Y Ge Y Ge Y Ge Y Ge Y Ge Y Ge Y Ge Y Ge Y Ge Y Ge Y Ge Y Ge Y Ge Y Ge Y Ge Y Ge Y Ge Y Ge Y Ge Y Ge Y Ge Y Ge", "substrate_atoms": 108, "positions_from_the_learned_potential_A": [[2.14, 2.17, 6.84], [0.01, 2.22, 7.07], [0.01, 4.16, 7.45], [2.14, 4.08, 7.8], [0.0, 6.05, 8.36], [2.14, 6.17, 8.15], [2.14, 1.34, 8.9], [0.01, 1.39, 8.89], [2.14, 3.42, 9.61], [0.0, 5.47, 10.25], [2.14, 5.5, 10.36], [2.14, 0.65, 11.02], [0.0, 0.71, 11.03], [2.14, 2.7, 11.57], [0.0, 2.77, 11.71], [4.28, 4.92, 12.31], [2.14, 4.76, 12.39], [0.0, 6.87, 13.03], [2.14, 2.11, 13.66], [0.0, 1.95, 13.75], [0.0, 4.07, 14.35], [2.14, 4.14, 14.52], [4.27, 6.14, 14.98], [2.13, 6.23, 15.06], [2.19, 1.41, 15.7], [0.06, 1.32, 15.82], [2.17, 3.38, 16.46], [0.01, 5.49, 17.12], [2.14, 5.37, 17.09], [2.25, 0.67, 17.76], [0.11, 0.7, 18.06], [2.25, 2.78, 18.34], [0.13, 2.66, 18.8], [0.04, 4.77, 19.03], [2.17, 4.82, 19.16], [0.22, 20.54, 19.82], [2.14, 9.04, 6.84], [0.01, 9.08, 7.07], [0.01, 11.02, 7.45], [2.14, 10.94, 7.8], [0.0, 12.91, 8.36], [2.14, 13.04, 8.15], [2.14, 8.21, 8.9], [0.01, 8.25, 8.89], [2.14, 10.28, 9.61], [0.0, 12.33, 10.25], [2.14, 12.36, 10.36], [2.14, 7.52, 11.02], [0.0, 7.57, 11.03], [2.14, 9.56, 11.57], [0.0, 9.64, 11.71], [4.28, 11.78, 12.31], [2.14, 11.62, 12.39], [0.0, 13.73, 13.03], [2.14, 8.98, 13.66], [0.0, 8.81, 13.75], [0.0, 10.93, 14.35], [2.12, 11.01, 14.53], [4.25, 13.03, 14.99], [2.11, 13.09, 15.06], [2.1, 8.29, 15.7], [4.24, 8.17, 15.81], [2.03, 10.28, 16.44], [4.15, 12.41, 17.15], [2.02, 12.3, 17.14], [2.09, 7.5, 17.86], [4.23, 7.63, 17.95], [1.96, 9.63, 18.31], [4.09, 9.56, 18.52], [4.0, 11.51, 18.98], [1.9, 11.56, 19.21], [0.01, 6.7, 19.74], [2.14, 15.9, 6.84], [0.01, 15.95, 7.07], [0.01, 17.89, 7.45], [2.14, 17.81, 7.8], [0.0, 19.78, 8.36], [2.14, 19.9, 8.15], [2.14, 15.08, 8.9], [0.01, 15.12, 8.89], [2.14, 17.15, 9.61], [0.0, 19.2, 10.25], [2.14, 19.23, 10.36], [2.14, 14.38, 11.02], [0.0, 14.44, 11.03], [2.14, 16.43, 11.57], [0.0, 16.5, 11.71], [4.28, 18.65, 12.31], [2.14, 18.49, 12.39], [0.0, 20.6, 13.03], [2.14, 15.84, 13.66], [0.0, 15.68, 13.75], [0.0, 17.8, 14.35], [2.15, 17.87, 14.54], [0.04, 19.89, 14.98], [2.18, 19.94, 15.1], [2.11, 15.12, 15.7], [4.26, 15.04, 15.84], [2.17, 17.14, 16.46], [0.11, 19.28, 17.15], [2.25, 19.15, 17.18], [2.08, 14.36, 17.82], [4.22, 14.4, 18.18], [2.19, 16.43, 18.26], [0.08, 16.4, 18.86], [0.22, 18.45, 19.07], [2.34, 18.35, 19.24], [4.04, 13.52, 19.97], [2.96, 9.85, 31.52], [2.96, 12.92, 31.56], [0.82, 12.19, 29.51], [0.82, 9.31, 29.53], [2.96, 9.87, 27.51], [2.96, 12.73, 27.48], [0.91, 12.15, 25.51], [0.88, 9.26, 25.45], [3.11, 9.88, 23.33], [3.2, 12.82, 23.49], [1.33, 12.44, 21.3], [0.99, 9.44, 21.44], [2.96, 20.14, 31.52], [2.96, 2.63, 31.56], [0.82, 1.89, 29.51], [0.82, 19.61, 29.53], [2.96, 20.17, 27.51], [2.96, 2.43, 27.48], [0.76, 1.87, 25.53], [0.75, 19.6, 25.54], [2.79, 20.17, 23.56], [2.83, 2.43, 23.53], [0.37, 1.84, 21.08], [0.53, 19.55, 21.55], [0.82, 4.7, 31.52], [0.82, 7.77, 31.56], [2.96, 7.04, 29.51], [2.96, 4.16, 29.53], [0.82, 4.72, 27.51], [0.82, 7.58, 27.48], [2.97, 7.03, 25.46], [2.89, 4.16, 25.46], [0.64, 4.7, 23.37], [0.83, 7.67, 23.34], [2.17, 6.81, 20.54], [2.56, 3.85, 21.41], [0.82, 14.99, 31.52], [0.82, 18.07, 31.56], [2.96, 17.34, 29.51], [2.96, 14.46, 29.53], [0.82, 15.02, 27.51], [0.82, 17.88, 27.48], [2.93, 17.3, 25.57], [3.04, 14.43, 25.53], [0.97, 15.05, 23.61], [0.73, 17.85, 23.66], [2.7, 17.51, 21.43], [3.34, 14.61, 21.47]], "relaxed_positions_A": [[2.14, 2.17, 6.84], [0.01, 2.22, 7.07], [0.01, 4.16, 7.45], [2.14, 4.08, 7.8], [0.0, 6.05, 8.36], [2.14, 6.17, 8.15], [2.14, 1.34, 8.9], [0.01, 1.39, 8.89], [2.14, 3.42, 9.61], [0.0, 5.47, 10.25], [2.14, 5.5, 10.36], [2.14, 0.65, 11.02], [0.0, 0.71, 11.03], [2.14, 2.7, 11.57], [0.0, 2.77, 11.71], [4.28, 4.92, 12.31], [2.14, 4.76, 12.39], [0.0, 6.87, 13.03], [2.14, 2.11, 13.66], [0.0, 1.95, 13.75], [0.0, 4.07, 14.35], [2.14, 4.17, 14.48], [4.26, 6.16, 14.98], [2.13, 6.25, 15.09], [2.19, 1.44, 15.73], [0.05, 1.32, 15.83], [2.16, 3.39, 16.44], [0.0, 5.55, 17.12], [2.13, 5.35, 17.1], [2.25, 0.69, 17.76], [0.1, 0.71, 18.12], [2.24, 2.84, 18.38], [0.11, 2.67, 18.83], [0.01, 4.79, 19.04], [2.14, 4.86, 19.17], [0.23, 20.56, 19.84], [2.14, 9.04, 6.84], [0.01, 9.08, 7.07], [0.01, 11.02, 7.45], [2.14, 10.94, 7.8], [0.0, 12.91, 8.36], [2.14, 13.04, 8.15], [2.14, 8.21, 8.9], [0.01, 8.25, 8.89], [2.14, 10.28, 9.61], [0.0, 12.33, 10.25], [2.14, 12.36, 10.36], [2.14, 7.52, 11.02], [0.0, 7.57, 11.03], [2.14, 9.56, 11.57], [0.0, 9.64, 11.71], [4.28, 11.78, 12.31], [2.14, 11.62, 12.39], [0.0, 13.73, 13.03], [2.14, 8.98, 13.66], [0.0, 8.81, 13.75], [0.0, 10.93, 14.35], [2.12, 11.0, 14.51], [4.25, 13.04, 15.0], [2.11, 13.08, 15.11], [2.1, 8.32, 15.74], [4.24, 8.16, 15.82], [2.04, 10.3, 16.45], [4.17, 12.43, 17.15], [2.03, 12.27, 17.17], [2.09, 7.49, 17.86], [4.21, 7.66, 17.95], [1.97, 9.64, 18.35], [4.1, 9.58, 18.54], [4.01, 11.55, 19.03], [1.92, 11.58, 19.27], [-0.0, 6.7, 19.74], [2.14, 15.9, 6.84], [0.01, 15.95, 7.07], [0.01, 17.89, 7.45], [2.14, 17.81, 7.8], [0.0, 19.78, 8.36], [2.14, 19.9, 8.15], [2.14, 15.08, 8.9], [0.01, 15.12, 8.89], [2.14, 17.15, 9.61], [0.0, 19.2, 10.25], [2.14, 19.23, 10.36], [2.14, 14.38, 11.02], [0.0, 14.44, 11.03], [2.14, 16.43, 11.57], [0.0, 16.5, 11.71], [4.28, 18.65, 12.31], [2.14, 18.49, 12.39], [0.0, 20.6, 13.03], [2.14, 15.84, 13.66], [0.0, 15.68, 13.75], [0.0, 17.8, 14.35], [2.15, 17.88, 14.51], [0.04, 19.91, 14.99], [2.18, 19.94, 15.13], [2.12, 15.16, 15.72], [4.26, 15.04, 15.84], [2.18, 17.15, 16.46], [0.09, 19.31, 17.18], [2.25, 19.14, 17.21], [2.07, 14.37, 17.8], [4.22, 14.38, 18.2], [2.18, 16.46, 18.29], [0.07, 16.4, 18.83], [0.22, 18.44, 19.09], [2.34, 18.35, 19.3], [4.02, 13.56, 20.01], [2.98, 9.79, 31.54], [2.98, 12.87, 31.58], [0.84, 12.13, 29.54], [0.84, 9.26, 29.56], [2.98, 9.81, 27.53], [2.98, 12.67, 27.51], [0.94, 12.16, 25.54], [0.92, 9.3, 25.44], [3.15, 9.92, 23.36], [3.23, 12.84, 23.51], [1.36, 12.5, 21.31], [1.05, 9.49, 21.42], [2.98, 20.09, 31.54], [2.98, 2.57, 31.58], [0.84, 1.83, 29.54], [0.84, 19.56, 29.56], [2.98, 20.11, 27.53], [2.98, 2.37, 27.51], [0.77, 1.88, 25.54], [0.77, 19.62, 25.56], [2.82, 20.18, 23.61], [2.83, 2.45, 23.52], [0.41, 1.84, 21.14], [0.55, 19.57, 21.6], [0.84, 4.64, 31.54], [0.84, 7.72, 31.58], [2.98, 6.98, 29.54], [2.98, 4.11, 29.56], [0.84, 4.66, 27.53], [0.84, 7.52, 27.51], [3.0, 7.03, 25.46], [2.9, 4.2, 25.46], [0.67, 4.73, 23.41], [0.91, 7.7, 23.34], [2.16, 6.82, 20.56], [2.61, 3.87, 21.44], [0.84, 14.94, 31.54], [0.84, 18.02, 31.58], [2.98, 17.28, 29.54], [2.98, 14.41, 29.56], [0.84, 14.96, 27.53], [0.84, 17.82, 27.51], [2.95, 17.3, 25.58], [3.07, 14.45, 25.54], [1.01, 15.07, 23.61], [0.72, 17.87, 23.67], [2.7, 17.55, 21.5], [3.37, 14.67, 21.52]], "largest_force_eV_per_A": 0.076}, "notes_on_the_results": {"warnings": ["The joined cell has rearranged, moving an atom of Y in YGe by 1.3 Å, and another search could end elsewhere."]}, "run_times": ["structure search with the learned potential PET-MAD and D3 (156 atoms): 395 s on 16 vCPUs (AMD EPYC).", "r²SCAN+rVV10 relaxation of a slab in our DFT code, 7 runs (48 to 156 atoms): 115 to 1,085 s each on 16 vCPUs (Intel Xeon).", "r²SCAN+rVV10 single point of a slab in our DFT code, 7 runs (48 to 156 atoms): 62 to 617 s each on 16 vCPUs (AMD EPYC, Intel Xeon)."]}